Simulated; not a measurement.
{"molecule": "NFCl", "what": "The cross section and rate for the ionisation of chlorofluoronitrogen by electrons, with its polarisability, in the gas", "formula": "ClFN", "about": "Each species is calculated as one molecule in vacuum, in its lowest form found. Molecules are chosen to fill series, and some have never been made.", "series": ["The ions of MFCl, in the gas", "The ions of NClX, in the gas", "The ions of NFX, in the gas", "The ions of NFₙCl, in the gas", "The ions of NF₂₋ₙClₙ, in the gas", "The ions of NFClₙ, in the gas"], "method": {"structure": "The lowest form found of the neutral, a doublet, from starts that the learned potential OrbMol-v2 proposed. It was relaxed in ωB97X-D3(BJ), in PySCF.", "cross_section": "The binary-encounter-Bethe (BEB) model of Kim and Rudd (Phys. Rev. A 50, 3954), a formula with no fitted constant, on the binding and kinetic energies of Hartree–Fock orbitals from PySCF 2.15.1. Those are in def2-TZVP. The level with the largest share (78%) of the orbital that ωB97X-D3(BJ)'s ion lacks is moved to ωB97M-V's vertical ionisation energy, as is any that lies above that, and the others keep Hartree–Fock's energies, which are often too deep. The rates depend strongly on those levels, so they're rougher than the peak. It's the total over all the ions that a collision gives, but leaves out excitation followed by autoionisation. Orbitals of like energies are listed together. Atoms beyond Ne have that basis uncontracted, and SBKJC core potentials, after Huo and Kim (Chem. Phys. Lett. 319, 576). Ionisation from those cores is left out.", "on_G₀W₀'s_levels": "The same sum, on ωB97X-D3(BJ)'s orbitals in that basis, with their binding energies from PySCF's G₀W₀ (density-fitted, by analytic continuation), and with no level moved. Each estimates a band of the photoelectron spectrum, without spin–orbit coupling, though beyond about 20 eV a real band often breaks up into satellites. Levels that DFT puts deeper than 40 eV only keep DFT's energies, and are marked so. A level's make-up is Löwdin's, in the free atoms' orbitals. Each spin has levels of its own, which only roughly stand for the ion's multiplets.", "dipole_and_polarisability": "ωB97M-V without its VV10 term, in PySCF, with all electrons in x2c-TZVPPall and diffuse functions. The polarisability is the electronic part alone, from the dipole in small static fields."}, "checks_against_measurements": ["On 13 measured peak cross sections of main-group molecules (etchants, CO2 and halides of Si, Ga, Ge and Sn), BEB on Hartree–Fock's levels is off by a mean of 1.54 Å² (20.6%), and it misses the limits that were set beforehand (20% in values, 50% in their differences, and 85% of those with the right sign). Its mean signed error is -9.8%, and its largest is 3.71 Å². Its differences between related molecules are 38% off, and 10 of the 11 that are clearly not zero have the right sign. On those 13, BEB on G₀W₀'s levels is off by 22.7%, and misses the limits too. On 7 more (alcohols, oxides of nitrogen and C2H2), which are too few to judge, the two are off by 12.5% and 20.6%, or 16.1% and 19.5% with a rough value for SiMe4.", "The rates, and the cross sections away from the peak, aren't checked.", "On 240 measured photoelectron bands up to 20 eV, of 50 small closed-shell molecules with no metal (matched in order), G₀W₀ is off by a mean of 0.24 eV (1.6%) and at most 1.0 eV, which passes the limit of 3% that was set beforehand. On 58 measured first bands of closed shells, many with heavy atoms, G₀W₀ is off by a mean of 0.15 eV (1.3%) and at most 0.5 eV, which passes the limit of 3% that was set beforehand. Radicals' aren't checked.", "On 16 measured polarisabilities (of hydrides, halides, three metallocenes and OsO4), ωB97M-V is off by a mean of 0.31 Å³ (3.6%), which passes the limit of 6% that was set beforehand, as do its trends. It had no case like this one, so this counts as unchecked."], "vertical_ionisation_energy_eV": {"ωB97M-V": 10.96, "PBE0-D3(BJ)": 11.11, "r²SCAN-D4": 10.93, "B2GP-PLYP-D3(BJ)": 10.96, "CCSD(T)": 10.83}, "Hartree–Fock_orbitals_[binding_eV,kinetic_eV,electrons]": [[12.7, 41.1, 1, "moved to the ionisation energy"], [13.2, 37.6, 1], [13.5, 32.2, 1], [13.9, 26.6, 1], [14.6, 49.2, 1], [15.2, 57.8, 1], [16.6, 62.0, 1], [19.2, 79.4, 1], [19.5, 59.6, 1], [19.9, 64.4, 1], [20.5, 71.4, 2], [21.6, 68.6, 1], [26.1, 58.9, 1], [27.7, 48.8, 1], [33.3, 32.1, 1], [34.6, 46.6, 1], [45.8, 97.1, 2], [428.9, 602.5, 2], [717.4, 1013.5, 2]], "BEB_cross_section_Å²": {"12 eV": 0.0471, "15 eV": 0.334, "20 eV": 1.22, "30 eV": 2.88, "50 eV": 4.57, "70 eV": 5.15, "100 eV": 5.28, "200 eV": 4.51, "500 eV": 2.8, "1000 eV": 1.74}, "its_peak": {"eV": 92, "Å²": 5.29}, "BEB_rate_coefficient_for_Maxwellian_electrons_m³_per_s": {"kT = 2 eV": {"value": 5e-17, "with_the_methods'_highest_and_lowest_ionisation_energies": [4.7e-17, 5.2e-17]}, "kT = 3 eV": {"value": 5.3e-16, "with_the_methods'_highest_and_lowest_ionisation_energies": [5.2e-16, 5.5e-16]}, "kT = 5 eV": {"value": 4.4e-15, "with_the_methods'_highest_and_lowest_ionisation_energies": [4.4e-15, 4.5e-15]}, "kT = 10 eV": {"value": 2.8e-14, "with_the_methods'_highest_and_lowest_ionisation_energies": [2.8e-14, 2.8e-14]}}, "on_G₀W₀'s_levels": {"G₀W₀_levels_[binding_eV,kinetic_eV,electrons,make-up]": [[11.2, 54.9, 1, "48% N 2p, 40% Cl 3p"], [12.6, 44.7, 1, "57% Cl 3p, 20% N 2p"], [12.9, 38.5, 1, "73% Cl 3p"], [13.4, 33.9, 1, "81% Cl 3p"], [13.6, 53.4, 1, "50% Cl 3p, 29% F 2p"], [13.9, 61.5, 1, "36% F 2p, 35% Cl 3p"], [14.5, 49.0, 1, "55% Cl 3p, 28% F 2p"], [17.1, 72.2, 1, "77% F 2p"], [17.8, 68.3, 2, "62% F 2p, 22% N 2p"], [18.3, 67.1, 1, "61% F 2p, 33% N 2p"], [18.8, 58.9, 2, "38% F 2p, 24% Cl 3p"], [23.4, 60.7, 1, "29% Cl 3s, 27% N 2s"], [24.2, 57.1, 1, "36% Cl 3s, 26% N 2s"], [29.1, 35.3, 1, "53% Cl 3s, 20% N 2s"], [29.6, 41.0, 1, "46% Cl 3s, 25% N 2s"], [39.7, 96.0, 2, "74% F 2s"], [396.9, 601.7, 2, "100% N 1s", "DFT's"], [675.6, 1012.9, 2, "100% F 1s", "DFT's"]], "BEB_cross_section_Å²": {"12 eV": 0.0289, "15 eV": 0.397, "20 eV": 1.44, "30 eV": 3.29, "50 eV": 5.15, "70 eV": 5.77, "100 eV": 5.89, "200 eV": 5.01, "500 eV": 3.1, "1000 eV": 1.92}, "its_peak": {"eV": 91, "Å²": 5.91}, "BEB_rate_coefficient_for_Maxwellian_electrons_m³_per_s": {"kT = 2 eV": 5.4e-17, "kT = 3 eV": 6e-16, "kT = 5 eV": 5.1e-15, "kT = 10 eV": 3.2e-14}, "agreement": "Its first level, at 11.18 eV, is 2% above ωB97M-V's vertical ionisation energy. Its peak is 12% above that on Hartree–Fock's levels, and its rate at kT = 3 eV is 13% above theirs."}, "in_ωB97M-V": {"dipole_moment_D": 0.86, "mean_polarisability_Å³": 4.08}, "atoms_in_ωB97X-D3(BJ)_Å": "N 0.000 0.000 0.000; F 0.777 -1.031 0.421; Cl -1.563 -0.331 0.529", "run_times": ["ωB97X-D3(BJ) relaxations of a neutral species, with its vibrations, and its single points in four functionals and with spin–orbit coupling, and its ions at that structure, its Hartree–Fock orbitals and its dipole in small fields, in PySCF (3 atoms): 100 s on 4 vCPUs (AMD EPYC).", "ωB97X-D3(BJ) single points of a neutral and its cation, with the neutral's Hartree–Fock orbitals and G0W0 levels, in PySCF (3 atoms): 17 s on 4 vCPUs (AMD EPYC)."]}